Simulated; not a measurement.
{"formula": "BaAg6F12", "space_group": "R-3m", "property": "surface energy and band edges", "of": {"face": "(1 0 -1 1)", "termination": "half a plane of BaF2, with F at 0.96 Å beneath it as cut"}, "method": {"name": "r²SCAN on a slab, with HSE06 for the band edges that are marked so", "program": "dft", "known_error": "Magnets with a gap are untested, and on ten faces of other crystals ionisation energies were on average 0.8 eV too low in r²SCAN and 0.4 eV off in HSE06, and up to 1.7 and 1.1 too low."}, "notes": ["The slab was started in the crystal's magnetic order, and no other was tried at the face.", "The band edges given are the crystal's own.", "The surface stress is rough: in our test on one face of a metal, it went from 0.8 to 1.9 N/m with the mesh and the thickness.", "The cut leaves half of one plane on each side, and a face that ends in a whole plane can have very different values.", "The cut breaks 10.9 Ba–F (2.76 to 2.96 Å) and 4.3 Ag–F (2.15 Å) bonds per nm², besides 13.0 Ag–F (2.98 Å) contacts, for the two new faces together.", "The slab's atoms weren't shaken in DFT, so any distortion that orders the orbitals at the face may have been missed. In our tests with a U on six faces whose ions have a choice of orbitals, shaking lowered two surface energies, by 12 and 23%.", "The slab is bare and stoichiometric. A learned potential (PET-OMat) chose its cut and starting positions, from which r²SCAN relaxed it, with its middle held. A reconstruction may have been missed.", "The remaining notes are on the crystal's structure and ground state.", "r²SCAN can choose the wrong magnetic order, or give one to a crystal that really has none."], "caution": "Some of these results are doubtful; see the notes after them.", "structure": {"cell": {"a": 11.187, "c": 7.666}, "sites": [["Ag", "18h", 0.1249, 0.8751, 0.6556], ["Ba", "3a", 0, 0, 0], ["F", "18f", 0.2468, 0, 0], ["F", "18h", 0.0824, 0.9176, 0.3244]], "relaxed_in": "r²SCAN", "starting_structure": "a calculated one from the Alexandria database", "slab": {"atoms": 114, "thickness_A": 18.0, "surface_cell": {"a": 8.24, "b": 11.19, "gamma": 90.0}}}, "values": {"surface_energy_J_per_m2": 0.46, "ionisation_energy_eV": 5.97, "electron_affinity_eV": 5.84, "ionisation_energy_hse06_eV": 6.45, "electron_affinity_hse06_eV": 5.93, "work_function_eV": 5.91, "gap_at_face_eV": 0.0, "tensile_surface_stress_averaged_over_directions_N_per_m": 0.8, "outer_atoms_move_out_from_slab_middle_A": {"F": -0.11, "Ba": -0.43}}, "ground_state": {"method": "r²SCAN", "program": "dft", "energy_above_hull_meV_per_atom": 16, "magnetic_order": "antiferromagnetic"}, "notes_on_the_results": {"notes": ["The slab has no gap. That may be because its faces have states of their own, but also because its d or f electrons have filled other orbitals than in the crystal, so all its values are doubtful.", "HSE06 was run on a mesh that is coarse for a slab with no gap, so its band edges are less sure.", "Another cut of this face gives 0.5 J/m².", "The remaining notes are on the crystal's structure and ground state.", "In r²SCAN, a gap as narrow as this crystal's is often half the real one, or less."]}, "run_times": {"this_property": ["The learned potential PET-OMat, first guess at the structure, which DFT may not use (19 atoms): 13 s on 4 vCPUs (AMD EPYC).", "The learned potential PET-OMat, screening and relaxations of candidate slabs, 4 runs: from 78 s (at most 96 atoms, 1 face) to 7.7 min (at most 96 atoms, 12 faces) on 16 vCPUs, summing to 17 min.", "r²SCAN relaxation in a fixed cell, 13 runs (spin-polarised, cell with vacuum): from 95 s (76 atoms, 4 k-points, 5 steps) to 40 min (95 atoms, 24 k-points, 11 steps) on 16 vCPUs (AMD EPYC), summing to 2.1 h.", "r²SCAN relaxation in a fixed cell (114 atoms, 20 k-points, spin-polarised, cell with vacuum, 5 steps): 12 min on 32 vCPUs (AMD EPYC).", "r²SCAN single point, 19 runs (spin-polarised): from 35 s (38 atoms, 9 k-points, cell with vacuum) to 17 min (95 atoms, 40 k-points, cell with vacuum) on 16 vCPUs, summing to 1.8 h.", "r²SCAN single point with band energies, 3 runs (spin-polarised): from 17 s (19 atoms, 80 k-points, bands at 1 k-point) to 15 min (95 atoms, 40 k-points, bands at 17 k-points, cell with vacuum) on 16 vCPUs (AMD EPYC), summing to 21 min.", "r²SCAN single point with band energies (19 atoms, 3×3×3 k-mesh, bands at 1 k-point, spin-polarised): 21 s on 4 vCPUs (AMD EPYC).", "HSE06 single point with band energies, 2 runs (19 atoms, 3×3×3 k-mesh, bands at 7 k-points, spin-polarised): 77 to 86 s each on 16 vCPUs (AMD EPYC).", "PBEsol+U single point, 2 runs (19 atoms, 3×3×3 k-mesh, spin-polarised): 22 to 24 s each on 4 vCPUs (AMD EPYC).", "PBEsol+U search for the lowest filling of the orbitals (19 atoms, 3×3×3 k-mesh, spin-polarised, light settings): 40 s on 4 vCPUs (AMD EPYC).", "HSE06 single point with band energies (19 atoms, 3×3×3 k-mesh, bands at 6 k-points, spin-polarised): 1.7 min on 16 vCPUs (AMD EPYC).", "HSE06 single point, 4 runs (spin-polarised, cell with vacuum): from 3.2 min (38 atoms, 9 k-points) to 11 min (57 atoms, 6 k-points) on 16 vCPUs (AMD EPYC), summing to 30 min.", "HSE06 single point (76 atoms, 6 k-points, spin-polarised, cell with vacuum): 6.6 min on 32 vCPUs (AMD EPYC).", "Together these used 92 vCPU-hours.", "These runs were for 5 cuts of its faces together."]}}